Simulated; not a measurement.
{"formula": "Tl2(SeO3)3", "space_group": "P2_1/c", "property": "Bader charges", "method": {"name": "r²SCAN+rVV10, with Bader's analysis of the density", "program": "our DFT code", "known_error": "In our tests on over 100 crystals, our DFT code's and VASP's mean charges of an element differed by 0.01 e in the median, and by about 0.3 e at most, in perchlorates, where our DFT code's match a calculation with all the electrons."}, "notes": ["Sites are numbered by element in the order of the structure's list, and are given only where an element's atoms differ by 0.05 e or more.", "A Bader charge is not an oxidation state: in a salt it's usually smaller, and in an alloy it also counts how the atoms share the space.", "Our own script averages the atoms' charges, and gives any maximum of the density on a bond between two like atoms of a non-metal or metalloid to those atoms.", "The values leave out spin–orbit coupling.", "The remaining notes are on the crystal's structure and ground state.", "The gap in r²SCAN+rVV10 is typically 20 to 30% too narrow, by our tests."], "values": {"mean_charges_e": {"Tl": 1.74, "Se": 2.09, "O": -1.08}, "charges_of_unlike_sites_e": {"O1": -1.08, "O2": -1.11, "O3": -1.08, "O4": -1.05, "O5": -1.08, "O6": -1.07, "O7": -1.08, "O8": -1.1, "O9": -1.08}, "mean_basin_volumes_Å3": {"Tl": 15.8, "Se": 15.5, "O": 14.8}}, "structure": {"cell": {"a": 4.535, "b": 11.294, "c": 16.783, "beta": 98.77}, "sites": [["Tl", "4e", 0.1042, 0.1492, 0.376], ["Tl", "4e", 0.3847, 0.5617, 0.706], ["Se", "4e", 0.1255, 0.6762, 0.3122], ["Se", "4e", 0.2352, 0.1062, 0.9573], ["Se", "4e", 0.3098, 0.0588, 0.5871], ["O", "4e", 0.0658, 0.536, 0.9185], ["O", "4e", 0.0564, 0.5264, 0.5892], ["O", "4e", 0.0564, 0.0646, 0.2493], ["O", "4e", 0.0795, 0.2354, 0.9826], ["O", "4e", 0.1586, 0.7416, 0.7261], ["O", "4e", 0.3728, 0.1696, 0.8754], ["O", "4e", 0.3972, 0.1293, 0.6773], ["O", "4e", 0.4059, 0.5861, 0.1114], ["O", "4e", 0.4556, 0.6105, 0.3412]], "relaxed_in": "r²SCAN+rVV10", "starting_structure": "a measured one from the Crystallography Open Database"}, "ground_state": {"method": "r²SCAN+rVV10", "program": "our DFT code", "energy_above_hull_meV_per_atom": 0, "magnetic_order": "none"}, "run_times": {"this_property": ["Our DFT code, r²SCAN+rVV10 single point with Bader charges (56 atoms, 48 k-points): 43 s on 16 vCPUs (AMD EPYC)."]}}